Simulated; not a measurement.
{"molecule": "Fe(PF3)", "what": "The cross section and rate for the ionisation of (trifluorophosphine)iron by electrons, with its polarisability, in the gas", "formula": "F3FeP", "ligands": {"PF3": "trifluorophosphine"}, "about": "Each species is calculated as one molecule in vacuum, in its lowest form found. Molecules are chosen to fill series, and some have never been made.", "series": ["The ions of M(PF3), in the gas", "The ions of FeL (L neutral), in the gas", "The ions of Fe(CO)ₙ(PF3), in the gas", "The ions of Fe(PF3)ₙ, in the gas"], "method": {"structure": "The lowest form found of the neutral, a quintet, from starts that the learned potential OrbMol-v2 proposed. It was relaxed in ωB97X-D3(BJ), in PySCF.", "cross_section": "The binary-encounter-Bethe (BEB) model of Kim and Rudd (Phys. Rev. A 50, 3954), a formula with no fitted constant, on the binding and kinetic energies of Hartree–Fock orbitals from PySCF 2.15.1. Those are in def2-TZVP. The level with the largest share (98%) of the orbital that ωB97X-D3(BJ)'s ion lacks is moved to ωB97M-V's vertical ionisation energy, as is any that lies above that, and the others keep Hartree–Fock's energies, which are often too deep. The rates depend strongly on those levels, so they're rougher than the peak. It's the total over all the ions that a collision gives, but leaves out excitation followed by autoionisation. Orbitals of like energies are listed together. Atoms beyond Ne have that basis uncontracted, and SBKJC core potentials, after Huo and Kim (Chem. Phys. Lett. 319, 576). Ionisation from those cores is left out.", "on_G₀W₀'s_levels": "The same sum, on ωB97X-D3(BJ)'s orbitals in that basis, with their binding energies from PySCF's G₀W₀ (density-fitted, by analytic continuation), and with no level moved. Each estimates a band of the photoelectron spectrum, without spin–orbit coupling, though beyond about 20 eV a real band often breaks up into satellites. Levels that DFT puts deeper than 40 eV only keep DFT's energies, and are marked so. A level's make-up is Löwdin's, in the free atoms' orbitals. Each spin has levels of its own, which only roughly stand for the ion's multiplets.", "dipole_and_polarisability": "ωB97M-V without its VV10 term, in PySCF, with all electrons in x2c-TZVPPall and diffuse functions. The polarisability is the electronic part alone, from the dipole in small static fields."}, "checks_against_measurements": ["On 1 measured peak cross section of a transition metal's compound, BEB on Hartree–Fock's levels is off by 0.30 Å² (2.0%), but that is too few to judge. BEB on G₀W₀'s levels is off by 9.7%.", "The rates, and the cross sections away from the peak, aren't checked.", "On 23 measured first photoelectron bands of transition metals' compounds (mostly closed shells), G₀W₀ is off by a mean of 0.25 eV (2.6%) and at most 0.7 eV, which passes the limit of 5% that was set beforehand. Their deeper levels aren't checked.", "On 16 measured polarisabilities (of hydrides, halides, three metallocenes and OsO4), ωB97M-V is off by a mean of 0.31 Å³ (3.6%), which passes the limit of 6% that was set beforehand, as do its trends. It had no case like this one, so this counts as unchecked."], "doubts": ["Some of these results are doubtful; see the notes after them."], "vertical_ionisation_energy_eV": {"ωB97M-V": 6.41, "PBE0-D3(BJ)": 6.71, "r²SCAN-D4": 6.96, "B2GP-PLYP-D3(BJ)": 6.66, "CCSD(T)": 6.72}, "Hartree–Fock_orbitals_[binding_eV,kinetic_eV,electrons]": [[6.6, 13.5, 1, "moved to the ionisation energy"], [8.4, 123.2, 2], [13.0, 78.0, 1], [14.7, 44.1, 1], [15.3, 188.3, 2], [16.7, 194.6, 2], [16.8, 152.9, 1], [18.3, 90.7, 2], [18.7, 88.5, 4], [19.9, 81.8, 4], [21.2, 68.2, 2], [21.7, 75.2, 4], [25.3, 62.9, 2], [44.7, 104.7, 4], [46.2, 92.8, 2], [67.6, 102.3, 3], [78.9, 104.8, 3], [108.9, 55.6, 1], [118.4, 56.6, 1], [716.9, 1013.4, 6]], "BEB_cross_section_Å²": {"8 eV": 0.507, "10 eV": 1.18, "12 eV": 1.76, "15 eV": 2.43, "20 eV": 3.46, "30 eV": 5.67, "50 eV": 7.87, "70 eV": 8.68, "100 eV": 8.93, "200 eV": 7.94, "500 eV": 5.24, "1000 eV": 3.35}, "its_peak": {"eV": 98, "Å²": 8.93}, "BEB_rate_coefficient_for_Maxwellian_electrons_m³_per_s": {"kT = 2 eV": {"value": 1.2e-15, "with_the_methods'_highest_and_lowest_ionisation_energies": [8.7e-16, 1.2e-15]}, "kT = 3 eV": {"value": 5e-15, "with_the_methods'_highest_and_lowest_ionisation_energies": [3.9e-15, 5e-15]}, "kT = 5 eV": {"value": 1.9e-14, "with_the_methods'_highest_and_lowest_ionisation_energies": [1.6e-14, 1.9e-14]}, "kT = 10 eV": {"value": 6.7e-14, "with_the_methods'_highest_and_lowest_ionisation_energies": [6.1e-14, 6.7e-14]}}, "on_G₀W₀'s_levels": {"G₀W₀_levels_[binding_eV,kinetic_eV,electrons,make-up]": [[6.5, 20.2, 1, "74% Fe 4s"], [7.6, 149.1, 2, "87% Fe 3d"], [10.0, 177.0, 2, "97% Fe 3d"], [10.1, 150.8, 1, "71% Fe 3d"], [11.2, 190.7, 2, "100% Fe 3d"], [13.4, 53.0, 1, "39% F 2p, 23% P 3p"], [13.7, 79.6, 1, "35% F 2p, 25% Fe 3d"], [16.0, 92.9, 2, "100% F 2p"], [16.4, 89.2, 4, "97% F 2p"], [17.5, 82.0, 4, "98% F 2p"], [18.8, 62.8, 2, "74% F 2p"], [19.5, 76.0, 4, "83% F 2p"], [22.7, 63.0, 2, "58% F 2p, 25% P 3s"], [38.4, 105.4, 4, "88% F 2s"], [39.8, 90.3, 2, "75% F 2s"], [60.4, 102.4, 3, "100% Fe 3p", "DFT's"], [64.9, 103.9, 3, "100% Fe 3p", "DFT's"], [95.9, 55.5, 1, "99% Fe 3s", "DFT's"], [100.1, 56.2, 1, "99% Fe 3s", "DFT's"], [675.1, 1012.8, 6, "100% F 1s", "DFT's"]], "BEB_cross_section_Å²": {"8 eV": 0.389, "10 eV": 1.0, "12 eV": 1.64, "15 eV": 2.52, "20 eV": 4.05, "30 eV": 6.84, "50 eV": 9.51, "70 eV": 10.5, "100 eV": 10.8, "200 eV": 9.6, "500 eV": 6.33, "1000 eV": 4.04}, "its_peak": {"eV": 98, "Å²": 10.8}, "BEB_rate_coefficient_for_Maxwellian_electrons_m³_per_s": {"kT = 2 eV": 1.1e-15, "kT = 3 eV": 4.8e-15, "kT = 5 eV": 2e-14, "kT = 10 eV": 7.8e-14}, "agreement": "Its first level, at 6.54 eV, is 2% above ωB97M-V's vertical ionisation energy. Its peak is 21% above that on Hartree–Fock's levels, and its rate at kT = 3 eV is 5% below theirs."}, "in_ωB97M-V": {"dipole_moment_D": 0.31, "mean_polarisability_Å³": 13.3}, "atoms_in_ωB97X-D3(BJ)_Å": "Fe 0.000 0.000 0.000; F -2.150 1.507 -1.996; P -0.625 1.357 -1.656; F -0.105 1.090 -3.114; F -0.270 2.884 -1.579", "notes_on_the_results": {"doubts": ["The methods disagree on the spin of Fe(PF3): the triplet is lower in ωB97M-V, by up to 0.07 eV. The relaxed Fe(PF3) is taken as the quintet in every method.", "The methods disagree on the form of Fe(PF3): another is lower in ωB97M-V, by up to 0.23 eV."]}, "run_times": ["ωB97X-D3(BJ) relaxations of a neutral species, with its vibrations, and its single points in four functionals and with spin–orbit coupling, and its ions at that structure, its Hartree–Fock orbitals and its dipole in small fields, in PySCF (5 atoms): 1,647 s on 4 vCPUs (AMD EPYC).", "ωB97X-D3(BJ) single points of a neutral and its cation, with the neutral's Hartree–Fock orbitals and G0W0 levels, in PySCF (5 atoms): 103 s on 4 vCPUs (Intel Xeon)."]}